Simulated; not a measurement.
{"formula": "Zr8VSn2", "space_group": "Immm", "property": "Mössbauer parameters", "of": {"nucleus": "119Sn"}, "method": {"name": "r²SCAN", "program": "dft", "known_error": "In our tests its isomer shifts missed 27 measured ones by 0.12 mm/s on average, and its splittings were typically a quarter off, and too large for tin(II)."}, "notes": ["The parameters are for atoms at rest. Velocities are for the γ ray of 23.87 keV. The splitting has the sign of eQVzz, for the excited level's tabulated quadrupole moment Q of −132 mb (Stone, IAEA, INDC(NDS)-0833, 2021).", "The hyperfine field rests on the calculated magnetic order, leaves out its orbital and dipolar parts, and isn't given as a value. At Sb in Pd₂MnSb it was 15% too large (Phys. Rev. C 13, OSTI 7362589).", "The isomer shift is against CaSnO₃ or SnO₂, from the density at the nucleus by a straight line that is fitted to the measured shifts of 27 sites. How well it ranks similar crystals hasn't been tested.", "Spin–orbit coupling is left out, which can move the gradients at and beside Sn. In our tests it moved some heavy elements' by next to nothing, and Bi's in Bi₂Se₃ by over half.", "The gradients are those of the magnetic state, whose order, uneven filling of the orbitals or slight distortion can give a site a gradient or an asymmetry that the structure's symmetry forbids.", "The remaining notes are on the crystal's structure and ground state.", "r²SCAN can give a metal moments that are too large, or that the real one lacks, and can choose the wrong order."], "structure": {"cell": {"a": 5.121, "b": 6.72, "c": 14.158}, "sites": [["Zr", "4g", 0, 0.2597, 0], ["Zr", "4i", 0, 0, 0.1736], ["Zr", "8l", 0, 0.2268, 0.3676], ["V", "2b", 0, 0.5, 0.5], ["Sn", "4j", 0.5, 0, 0.3109]], "relaxed_in": "r²SCAN", "starting_structure": "a calculated one from the Alexandria database"}, "values": {"sites": {"Sn": {"isomer_shift_mm_per_s": 1.54, "quadrupole_splitting_mm_per_s": -0.42, "Vzz_1e21_V_per_m2": 4.77, "asymmetry": 0.59, "Vzz_axis": "along b (towards a neighbouring Zr)", "contact_hyperfine_field_T": null}}}, "ground_state": {"method": "r²SCAN", "program": "dft", "energy_above_hull_meV_per_atom": 91, "magnetic_order": "ferrimagnetic"}, "notes_on_the_results": {"notes": ["At Sn the calculation gives a contact hyperfine field of size 0.2 T.", "By Löwdin's projections, Sn's valence shell holds 1.33 s and 3.20 p electrons, of which the p orbital along the axis of Vzz holds 1.04 electrons, and the two across it 1.08 each on average. These counts move charge from anions to cations, so they compare only between sites with like neighbours, and to about 0.03 electron. In our tests an imbalance of under 0.2 electron followed the gradient poorly. In a few test crystals an s electron was worth about +3.6 mm/s of shift, and a p electron −0.4."]}, "run_times": {"this_property": ["r²SCAN single point with electric field gradients, 2 runs (11 atoms, spin-polarised): 56 s (432 k-points) and 1.8 min (960 k-points) on 16 vCPUs (AMD EPYC).", "r²SCAN single point (11 atoms, 432 k-points, spin-polarised): 36 s on 16 vCPUs (AMD EPYC).", "Together these used 53 vCPU-minutes."]}}